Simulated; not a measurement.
{"formula": "Cu2BeSiTe4", "space_group": "I-42m", "property": "Bader charges", "method": {"name": "r²SCAN+rVV10, with Bader's analysis of the density", "program": "our DFT code", "known_error": "In our tests on over 100 crystals, our DFT code's and VASP's mean charges of an element differed by 0.01 e in the median, and by about 0.3 e at most, in perchlorates, where our DFT code's match a calculation with all the electrons."}, "notes": ["A Bader charge is not an oxidation state: in a salt it's usually smaller, and in an alloy it also counts how the atoms share the space.", "Our own script averages the atoms' charges, and gives any maximum of the density on a bond between two like atoms of a non-metal or metalloid to those atoms.", "The values leave out spin–orbit coupling.", "The remaining notes are on the crystal's structure and ground state.", "The ground state's two gaps alone don't show whether spin–orbit coupling has inverted the bands.", "r²SCAN+rVV10 puts Cu's and Ag's filled d levels too high, so such a compound's gap is typically 0.6 to 1.1 eV too narrow, and can close.", "With spin–orbit coupling a gap in r²SCAN+rVV10 is usually too narrow, unless the bands are inverted, so it needn't be nearer the real one than the gap without."], "values": {"mean_charges_e": {"Cu": 0.18, "Be": 1.53, "Si": 0.77, "Te": -0.67}, "mean_basin_volumes_Å3": {"Cu": 16.3, "Be": 3.3, "Si": 17.4, "Te": 36.2}}, "structure": {"cell": {"a": 5.786, "c": 11.838}, "sites": [["Cu", "4d", 0, 0.5, 0.25], ["Be", "2a", 0, 0, 0], ["Si", "2b", 0, 0, 0.5], ["Te", "8i", 0.244, 0.244, 0.1245]], "relaxed_in": "r²SCAN+rVV10", "starting_structure": "a calculated one, made by putting other elements into a structure from the Materials Project or the Crystallography Open Database and relaxing it with the learned potential PET-OMat"}, "ground_state": {"method": "r²SCAN+rVV10", "program": "our DFT code", "energy_above_hull_meV_per_atom": 33, "magnetic_order": "none"}, "run_times": {"this_property": ["Our DFT code, r²SCAN+rVV10 single point with Bader charges (8 atoms, 200 k-points): 24 s on 4 vCPUs (AMD EPYC)."]}}